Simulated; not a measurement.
{"formula": "La2NiBi", "space_group": "Pnma", "property": "plasma frequency and Fermi velocity", "method": {"name": "r²SCAN+rVV10", "program": "The DFT code and BoltzTraP2 26.3.1", "known_error": "In our tests on 28 metals, its plasma frequencies missed the measured ones by 13% in the median and were mostly too high, most of all in the magnets Fe and FeSn, at 1.7 and 2.6 times the measured."}, "notes": ["BoltzTraP2 interpolated the bands from 570 irreducible k-points. The sums over the Fermi surface are at 300 K, without spin–orbit coupling. The plasma frequency is Drude's, unscreened. All electrons are taken to have one mean free path λ, which isn't calculated. Correlations that make electrons heavier are left out.", "These are the figures of the magnetic order that is given, and can change much with that order."], "caution": "Some of these results are doubtful; see the notes after them.", "structure": {"cell": {"a": 8.366, "b": 4.616, "c": 11.891}, "sites": [["La", "4c", 0.0392, 0.25, 0.1973], ["La", "4c", 0.2757, 0.25, 0.9494], ["Ni", "4c", 0.4445, 0.25, 0.5168], ["Bi", "4c", 0.1674, 0.25, 0.6565]], "relaxed_in": "r²SCAN+rVV10", "starting_structure": "a calculated one from the Open Quantum Materials Database"}, "values": {"plasma_frequency_eV": 0.69, "rms_fermi_velocity_1e5_m_per_s": 1.76, "resistivity_times_mean_free_path_1e-16_ohm_m2": 195, "lowest_plasma_frequency_eV": 0.45, "highest_plasma_frequency_eV": 0.9, "resistivity_times_mean_free_path_along_best_axis_1e-16_ohm_m2": 113, "resistivity_times_mean_free_path_along_worst_axis_1e-16_ohm_m2": 398}, "ground_state": {"method": "r²SCAN+rVV10", "program": "dft", "energy_above_hull_meV_per_atom": 0, "magnetic_order": "antiferromagnetic"}, "notes_on_the_results": {"notes": ["The plasma frequency is 0.90 eV along b, 0.63 along c and 0.45 along a, with a root mean square of 0.69.", "The resistivity times λ is 113 × 10⁻¹⁶ Ω m² along b, 249 along c and 398 along a, with a harmonic mean of 195.", "In this method it has few carriers, whose number rests on a slight overlap of the bands, so these figures are only rough.", "The remaining notes are on the crystal's structure and ground state.", "Only some starts reach its moments, and DFT often gives such a metal moments that the real one lacks, so this one's may not be real."]}, "run_times": {"this_property": ["r²SCAN+rVV10 single point with band energies, 8 runs (16 atoms, 192 k-points, spin-polarised): from 90 s (bands at 40 k-points) to 4.5 min (bands at 320 k-points) on 16 vCPUs (AMD EPYC), summing to 27 min.", "BoltzTraP2, band interpolation and Boltzmann transport, 4 runs (16 atoms, 16 bands): from 2 s (40 irreducible k-points) to 6 s (570 irreducible k-points) on 4 vCPUs, summing to 15 s.", "Together these used 7.1 vCPU-hours."]}}